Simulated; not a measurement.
{"formula": "Ca5V3O12(O2)", "space_group": "P6_3/m", "property": "phonon spectrum", "method": {"name": "harmonic phonons by finite displacements in r²SCAN", "program": "The DFT code for the forces and phonopy 4.13 for the interpolation, with our own scripts for the force constants and sums", "known_error": "This calculation's forces are unsound, so the errors that the method had in our tests don't apply to it."}, "notes": ["Those differ slightly, which adds to the error of any difference between the runs, and can by itself fail a check.", "The force constants are from frozen waves at 4 distinct wavevectors, on a superlattice that is at least 13 Å across.", "The k-mesh stands for a supercell 39 Å across, and not the 48 or more that we aim at in a metal, to keep within our limits on one calculation's memory and time.", "The electrons are smeared by 0.15 eV, which weakens any anomaly that comes from the Fermi surface.", "The zone's boundary is listed only where a wave doubles the cell.", "The k-points can move a metal's low modes far: in our tests a denser mesh raised one by half in one metal, and made a large imaginary one real in another.", "The spectrum is that of this magnetic state, and weak moments that the real metal lacks could hide an instability.", "The dispersion's lines are in the reciprocal axes of the conventional cell, and run from Γ up to the wave that doubles the primitive cell. A point with * is interpolated, which is least sure for the lowest branches, and can make a real mode imaginary. Only the lowest and the highest modes are listed, and … stands for the rest.", "r²SCAN can invent an imaginary mode in a magnetic metal: in our test it gave a stable ferromagnet (hcp Co) a large one, in two programs.", "A negative frequency is an imaginary one.", "The remaining notes are on the crystal's structure and ground state.", "r²SCAN can give a metal moments that are too large, or that the real one lacks, and can choose the wrong order."], "caution": "Some of these results are doubtful; see the notes after them.", "values": {"has_imaginary_modes": null, "most_imaginary_frequency_cm-1": null, "most_imaginary_at": null, "highest_frequency_cm-1": null, "optical_frequencies_at_gamma_cm-1": null, "frequencies_at_zone_boundary_cm-1": null, "dispersion_cm-1": null, "density_of_states": null, "mean_frequency_cm-1": null, "zero_point_energy_meV_per_atom": null, "vibrational_entropy_J_per_K_mol_atoms": null, "isochoric_heat_capacity_J_per_K_mol_atoms": null}, "structure": {"cell": {"a": 9.866, "c": 6.912}, "sites": [["Ca", "4f", "1/3", "2/3", 0.0026], ["Ca", "6h", 0.2527, 0.0149, 0.25], ["V", "6h", 0.4058, 0.3754, 0.25], ["O", "4e", 0, 0, 0.095], ["O", "6h", 0.1651, 0.6635, 0.25], ["O", "6h", 0.5287, 0.1366, 0.25], ["O", "12i", 0.0883, 0.3421, 0.5548]], "relaxed_in": "r²SCAN", "starting_structure": "a guess, made by putting other elements into another crystal's structure, and relaxing or resizing it with learned potentials"}, "ground_state": {"method": "r²SCAN", "program": "dft", "energy_above_hull_meV_per_atom": 0, "magnetic_order": "ferromagnetic", "kind_of_order_is_decided_in_this_method": false}, "notes_on_the_results": {"notes": ["Harmonic force constants are symmetric, but those from this crystal's frozen waves depart from that by up to 2 eV/Å², where under 0.01 is usual. So the waves' forces are unsound, perhaps because the electrons didn't keep one state as the atoms moved, and they don't show whether the crystal would distort. None of the spectrum's numbers counts as a value.", "The imaginary modes weren't calculated again with more k-points, although too few can make one where the bands are steep.", "There are imaginary modes at 2 of the 4 wavevectors that were calculated. The lowest calculated mode is 900i cm⁻¹ at M. It has 95% of its kinetic energy on O, and moves the atoms mostly perpendicular to c. O moves furthest.", "The sums over the modes don't count as values, since they need every mode to be real. With every imaginary mode, which is 3.2% of all, taken as a real one of the same size, the sums over the zone give a mean frequency of 376 cm⁻¹, a zero-point energy of 69.9 meV per atom, and at 298 K an entropy of 21.0 and a heat capacity of 18.7 J/(K·mol of atoms). The lowest gap in the spectrum runs from 498 to 797 cm⁻¹.", "It's calculated as a metal, without LO–TO splitting, so if the real crystal has a gap, the top of each band of modes may be too low.", "The forces are those of its calculated ferromagnetic order at 0 K.", "The remaining notes are on the crystal's structure and ground state.", "The magnetic order is undecided, since the lowest states are too close to rank with confidence.", "The crystal's O₂ or O₃ groups have unpaired electrons, which r²SCAN spreads into a band. The superoxides of K, Rb and Cs are really insulators (Kováčik et al., 2012, arXiv:1206.1423), and this crystal may well be one too."]}, "run_times": {"this_property": ["r²SCAN single point, 98 runs (spin-polarised): from 35 s (44 atoms, 96 k-points) to 2.3 h (88 atoms, 48 k-points) on 16 vCPUs, summing to 50 h.", "r²SCAN single point, 12 runs (88 atoms, 48 k-points, spin-polarised): 24 to 43 min each on 16 vCPUs, summing to 5.8 h.", "phonopy, phonon spectrum and thermal properties from given force constants (44 atoms): 4 s on 4 vCPUs (Intel Xeon).", "phonopy, phonon density of states from given force constants (44 atoms): 2 s on 4 vCPUs (Intel Xeon).", "phonopy, phonon dispersion from given force constants (44 atoms): 2 s on 4 vCPUs (Intel Xeon).", "Together these used 885 vCPU-hours."]}}